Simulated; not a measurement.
{"formula": "Sc3Mg2Ag4", "space_group": "P-3m1", "property": "optical response and colour of a metal", "method": {"name": "r²SCAN", "program": "dft", "known_error": "In our tests on 21 metals, its reflectance near 633 nm missed the measured one by 4 percentage points in the median, but by 19 to 28 in copper, TiN and AuAl₂, and in an earlier test by 38 in VN."}, "notes": ["The spectrum is that of independent particles, without local fields or spin–orbit coupling. The free electrons' damping isn't calculated, but taken as 0.1 eV. The transitions between bands are smeared by 0.1 eV, and their lifetimes, which would smooth peaks and dips, are left out.", "A reflectance is a flat surface's at normal incidence, and the colour is that of its mirror reflection in daylight. They and ε are means over polarisations. The film is free-standing and has that mean ε, and the sunlight is AM1.5G. The sphere is far smaller than the wavelength, and a value for a range is a mean over photon energy.", "r²SCAN puts the filled d bands of Ag too high, so any transitions from them begin too low, in a true metal by some tenths of an eV.", "The lowest plasmon is taken as the first energy at which ε₁ rises through zero with an ε₂ under 2, or under 5 if that zero is sharp. The strongest peak of energy loss can lie far higher. Over 8 eV ε₁ often grazes zero, so the plasmon can be many eV wide, and another zero could have counted. Its energy hasn't been tested against measurement."], "values": {"unscreened_plasma_energy_of_free_electrons_eV": 3.29, "polarisation_of_plasmon_and_onset": "none, as they are those of the mean ε", "lowest_plasmon_eV": 11.29, "interband_onset_eV": null, "reflectance_percent": {"450 nm": 49, "550 nm": 49, "633 nm": 57, "650 nm": 58}, "permittivity_at_633_nm": {"ε1": -5.3, "ε2": 12}, "interband_ε2": {"0.5 eV": 111, "0.75 eV": 54, "1 eV": 32, "1.25 eV": 21, "1.5 eV": 15, "2 eV": 11, "3 eV": 8.5, "5 eV": 7.1}, "plasmonic_quality_−ε1/ε2_at_633_nm": 0.46, "colour_CIELAB": {"L*": 76, "a*": 5, "b*": 3, "C*": 6}, "sunlight_absorbed_by_an_opaque_piece_percent": 37, "daylight_through_a_10_nm_film_percent": 38, "width_of_hyperbolic_range_eV": 0.0, "absorption_of_a_small_sphere_in_water_um2_per_um3": {"400 to 700 nm": 26, "700 to 1350 nm": 6.0}, "mean_interband_ε2_from_800_to_2500_nm": 39}, "structure": {"cell": {"a": 4.781, "c": 8.912}, "sites": [["Sc", "1a", 0, 0, 0], ["Sc", "2d", "1/3", "2/3", 0.4121], ["Mg", "2d", "1/3", "2/3", 0.7786], ["Ag", "2c", 0, 0, 0.3378], ["Ag", "2d", "1/3", "2/3", 0.0929]], "relaxed_in": "r²SCAN", "starting_structure": "a calculated one from the Alexandria database"}, "ground_state": {"method": "r²SCAN", "program": "dft", "energy_above_hull_meV_per_atom": 41, "magnetic_order": "none"}, "notes_on_the_results": {"notes": ["The mean ε₁ first rises through zero at 4.00 eV, but with an ε₂ of 5.8 that is too damped to count as a plasmon. The lowest zero that is sharp, or has little loss, is the plasmon at 11.29 eV.", "Up to 8 eV, the mean ε₂ of the transitions between bands has a local peak of 9.2 at 5.4 eV. It is already over 1 at 0.3 eV, the lowest energy that is looked at, so no onset is given. A clear window, in which it stays under 1 just above the plasmon, is looked for only where the plasmon lies under 5 eV.", "At 633 nm, depending on the polarisation, it reflects 55% across c and 61% along c, a contrast of 6 points.", "Between 0.5 and 5 eV, a small sphere of it in water absorbs with its most prominent peak at 3.72 eV, where its cross-section for each volume is 60 μm² per μm³ and ε is −2.2 + 5.5i for the polarisation that absorbs most. The sphere's plasmon needs ε₁ near −3.5 and a small ε₂.", "From 3.85 eV to 4.18 eV, ε₁ is negative for one polarisation and positive for another. But to count as hyperbolic it has to be larger in size than ε₂ in both, and no such range is 0.05 eV wide. Within that stretch it comes nearest at 4.04 eV, where ε is 0.38 + 6.4i across c and −0.57 + 4.7i along c."]}, "run_times": {"this_property": ["r²SCAN single point with independent-particle optics (9 atoms, 405 k-points, 132 bands, k·p interpolation between the k-points): 72 s on 4 vCPUs (AMD EPYC)."]}}